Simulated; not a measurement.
{"formula": "Gd5Pt2In4", "space_group": "Pbam", "property": "orbital make-up of the electronic states", "method": {"name": "r²SCAN, with Löwdin's projections of the states", "program": "our DFT code", "known_error": "In our tests on 61 crystals, our DFT code and VASP agreed within 0.05 eV on a centre and 1 point on a share nine times in ten, but another choice of orbitals often changes a share by 10 to 60% of itself, and typically moves a centre by 0.1 eV, or by 0.3 for an early metal's d and 0.7 for a metal's p."}, "notes": ["Our DFT code projects the states on free atoms' orbitals, made orthogonal by Löwdin's method, and our own script averages over energy, so counts and shares are approximate.", "A shell's centre is the mean energy of the middle 80% of its filled states, over all its element's atoms, and its marks are the means around their 10% and 90% points. Its count includes its share of the bonds, so a formally empty shell has one too.", "r²SCAN puts Gd's filled 4f states about 3 eV too high, and its empty ones too low.", "Energies are from the Fermi level, and states are counted down to −12 eV, or −17 for Gd 5d, In 5s and In 5p. A shell may have gaps between its marks, so its centre is a mean and needn't be a level. Weight in a distant band can pull a mark far out, and the centre too.", "Densities of states are of both spins, and are converged to about 5%, except beside narrow peaks and in dips. Those at the Fermi level are averaged over about 0.1 eV, so beside a steep edge they take in its tail.", "The rest of the states lies in shells that aren't named, such as most elements' outer s, or in no orbital, as between the atoms. Most metals' empty p shells aren't projected on, so their neighbours' counts and shares take in part of that weight.", "The d shell of Gd is wide enough to take in part of the neighbours' states, so its weight in the filled states and at the Fermi level can be too high.", "These states are calculated without spin–orbit coupling, which would split Gd 4f, In 5p and Pt 5d.", "The remaining notes are on the crystal's structure and ground state.", "r²SCAN can choose the wrong magnetic order in a metal."], "caution": "The crystal's structure or ground state is in some doubt; see the notes after the results.", "values": {"filled_shells": {"Gd 5d": {"electrons_per_atom": 2.1, "centre_eV": -2.27, "lower_mark_eV": -5.4, "upper_mark_eV": -0.3}, "Gd 4f": {"electrons_per_atom": 7.0, "centre_eV": -5.42, "lower_mark_eV": -5.5, "upper_mark_eV": -5.3}, "Pt 5d": {"electrons_per_atom": 8.9, "centre_eV": -3.55, "lower_mark_eV": -4.4, "upper_mark_eV": -2.6}, "In 5s": {"electrons_per_atom": 1.2, "centre_eV": -5.64, "lower_mark_eV": -7.2, "upper_mark_eV": -2.5}, "In 5p": {"electrons_per_atom": 2.2, "centre_eV": -2.06, "lower_mark_eV": -5.1, "upper_mark_eV": -0.5}}, "states_at_the_fermi_level_per_eV_per_atom": 0.51, "mean_states_per_eV_per_atom_in_ranges_from_the_fermi_level": {"−1.5 to 0 eV": 0.63, "−0.3 to 0 eV": 0.58, "0 to 0.3 eV": 0.44, "0 to 1.5 eV": 0.64}, "shares_at_the_fermi_level_percent": {"Gd 5d": 59, "In 5p": 24, "Pt 5d": 4, "Gd 4f": 3, "In 5s": 2, "the rest": 9}, "states_at_the_fermi_level_per_eV_per_atom_of_its_element": {"Gd 5d": 0.66, "Gd 4f": 0.035, "Pt 5d": 0.11, "In 5s": 0.025, "In 5p": 0.34}}, "structure": {"cell": {"a": 8.1, "b": 18.402, "c": 3.671}, "sites": [["Gd", "2a", 0, 0, 0], ["Gd", "4g", 0.1224, 0.4174, 0], ["Gd", "4g", 0.2472, 0.2225, 0], ["Pt", "4h", 0.0261, 0.3047, 0.5], ["In", "4h", 0.0675, 0.8505, 0.5], ["In", "4h", 0.2086, 0.57, 0.5]], "relaxed_in": "r²SCAN", "starting_structure": "a calculated one from the Open Quantum Materials Database"}, "ground_state": {"method": "r²SCAN", "program": "our DFT code", "energy_above_hull_meV_per_atom": 0, "magnetic_order": "ferrimagnetic", "kind_of_order_is_decided_in_this_method": false}, "notes_on_the_results": {"notes": ["Within 1.5 eV of the Fermi level the density of states, per eV and atom and averaged over about 0.1 eV, is highest (2.88) at the upper end of that range. Within 1.5 eV of the Fermi level it is lowest (0.42) at +0.25 eV.", "The remaining notes are on the crystal's structure and ground state.", "The magnetic order is undecided, since the lowest states are too close to rank with confidence."]}, "run_times": {"this_property": ["Our DFT code, r²SCAN single point with density of states (22 atoms, 150 k-points, 576-point k-mesh for the density of states, spin-polarised): 20 min on 16 vCPUs (AMD EPYC)."]}}